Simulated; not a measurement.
{"material": "NiGa with Pb on 2 of 10 Ga sites", "family": "alloyed compounds of solder joints and wire bonds", "design": {"compound": "NiGa", "pad_additive": "none", "pad_percent": 10, "solder_additive": "Pb", "solder_percent": 20}, "formula": "Ni5Ga4Pb", "started_from": "a measured structure of the plain compound (Guérin and Guivarc’h, Journal of Applied Physics 66, 2122, 1989; Crystallography Open Database 1523760)", "space_group_of_that_start": "Pm-3m", "method": "r²SCAN, at 0 K, with the cell and atoms relaxed and without spin–orbit coupling", "check_against_measurements": {"summary": "For plain compounds the change of volume passed its check against diffraction, where differences between two missed by 1.6 percentage points (root mean square, 106 crystals), or 2.1 for those of Fe and Co (19). So did an additive's effect on it in alloys without Fe or Co, missing by 0.8 in 10 series. The heat was compared with calorimetry on 52 crystals, and on 11 additions, whose effects it missed by 3.7 kJ for each mole of atoms, against a bar of 2.5, and the energy above rivals is unchecked.", "properties": {"change of volume": {"bar": "missed, with an error in an additive's effect of 1.01 percentage points in alloys with Fe or Co, the only ones that missed, against a bar of 1 and 1.7 for predicting no change", "least_change_taken_as_resolved": "2.2 percentage points"}, "heat of reaction": {"bar": "missed, with an error in a change of 11 kJ for each mole of atoms, against a bar of 8 and 27 for predicting no change", "least_change_taken_as_resolved": "11.1 kJ/mol of atoms"}}}, "warnings": "The compound is in the lowest of the ordered structures that were tried, which isn't always the one that is known, and it may form only when hot or under pressure. Most measured compounds of Cu, Ni, Fe and Co give out more heat than is calculated, so a positive heat needn't mean that one doesn't form. The rivals are the elements and a list of binary compounds, calculated in the same way, with no solid solutions or ternary compounds. Phonons aren't tested.", "volume_change_on_forming_from_the_solid_elements_percent": -16.11, "heat_of_formation_kJ_per_mole_of_atoms": -14.97, "energy_above_its_rivals_kJ_per_mole_of_atoms": 18.5, "rivals_lowest_mixture_by_shares_of_the_atoms": {"Pb": 0.1, "Ni13Ga9": 0.733, "Ni2Ga3": 0.167}, "largest_move_of_an_atom_on_relaxing_angstrom": 0.74, "largest_strain_of_the_cells_shape_percent": 5.4, "passes_the_test_of_stability": false, "test_of_stability": "On relaxing, no atom moves by over 0.6 Å and the cell's shape strains by at most 12%. The crystal also lies at most 5 kJ for each mole of atoms above its rivals, or, if the compound without additives already lies above its own rivals, at most 5 kJ more than that.", "volume_cubic_angstrom_per_atom": 13.465, "density_g_per_cm3": 9.614, "structure_before_relaxing": {"cell_angstrom": [[6.7414, 0.0, 0.0], [-2.6966, 6.1786, 0.0], [-1.3483, -0.5884, 6.579]], "symbols": ["Ni", "Ga", "Ni", "Ga", "Ni", "Ga", "Ni", "Ga", "Ni", "Ga", "Ni", "Ga", "Ni", "Ga", "Ni", "Ga", "Ni", "Pb", "Ni", "Pb"], "fractional_positions": [[0.75, 0.6, 0.55], [0.5, 0.8, 0.4], [0.75, 0.8, 0.15], [0.5, 0.0, 0.0], [0.25, 0.6, 0.05], [0.0, 0.8, 0.9], [0.75, 0.0, 0.75], [0.5, 0.2, 0.6], [0.25, 0.8, 0.65], [0.0, 0.0, 0.5], [0.75, 0.2, 0.35], [0.5, 0.4, 0.2], [0.25, 0.0, 0.25], [-0.0, 0.2, 0.1], [0.75, 0.4, 0.95], [0.5, 0.6, 0.8], [0.25, 0.2, 0.85], [0.0, 0.4, 0.7], [0.25, 0.4, 0.45], [-0.0, 0.6, 0.3]]}, "structure_after_relaxing": {"cell_angstrom": [[6.9332, -0.1213, 0.2125], [-2.9014, 6.2443, -0.0895], [-1.1508, -0.5695, 6.2361]], "symbols": ["Ni", "Ga", "Ni", "Ga", "Ni", "Ga", "Ni", "Ga", "Ni", "Ga", "Ni", "Ga", "Ni", "Ga", "Ni", "Ga", "Ni", "Pb", "Ni", "Pb"], "fractional_positions": [[0.71948, 0.63403, 0.53668], [0.47924, 0.78835, 0.39725], [0.71305, 0.80465, 0.13117], [0.5, -0.0, 0.0], [0.29183, 0.52406, 0.09256], [-0.01468, 0.83663, 0.87787], [0.71668, -0.01612, 0.73686], [0.52076, 0.21165, 0.60275], [0.26134, 0.85104, 0.65021], [0.0, 0.0, 0.5], [0.73866, 0.14896, 0.34979], [0.53316, 0.38015, 0.21451], [0.28332, 0.01612, 0.26314], [0.01468, 0.16337, 0.12213], [0.70817, 0.47594, 0.90744], [0.46684, 0.61985, 0.78549], [0.28695, 0.19535, 0.86883], [0.0005, 0.40738, 0.72979], [0.28052, 0.36597, 0.46332], [-0.0005, 0.59262, 0.27021]]}, "additives_sites": "One ordered arrangement, the lowest that the learned potential PET-MAD found on relaxing candidates. It also gave the starting volume.", "unused_percentage": "Where the design's additive is \"none\", nothing is added, and the percentage beside it has no effect.", "run_times": ["search of arrangements with the learned potential PET-MAD (20 atoms): 31 s on 16 vCPUs (Intel Xeon).", "r²SCAN relaxation of the cell, 2 runs (20 atoms): 1,165 to 2,122 s each on 16 vCPUs (Intel Xeon).", "r²SCAN bands in the DFT code (20 atoms): 85 s on 16 vCPUs (AMD EPYC)."]}